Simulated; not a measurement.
{"fragment": "HCOOH", "formula": "CH2O2", "covered_by": "(Cp)*, 4 in the cell, or 2.4 a nm²", "abbreviations": {"Cp": "cyclopentadienyl, C5H5"}, "face": "Mo(321)", "about": "Part of a network of reactions for the thermal atomic layer deposition of Mo on itself. The slab was cut from the crystal at rev-vdW-DF2's lattice (a = 3.149 Å), and is 8.2 Å thick, with its lowest 45% of atoms held. It has narrow (110) terraces, between close-packed steps. In rev-vdW-DF2's tests of this slab with Cl, CO and an adatom, a finer k-mesh than the energies' moved an energy of adsorption by up to 0.02 eV (0.9%), a wider cell (where the site was the same) by 0.010 eV (0.5%), and more held layers by 0.007 eV (0.4%), where the percentages are of those energies' mean size.", "method": "Plane-wave PAW DFT in our DFT code. rev-vdW-DF2 made the structures and vibrations, from starts that learned potentials proposed, and r²SCAN+rVV10, optB88-vdW and RPBE are single points on those structures. optB88-vdW is close kin to rev-vdW-DF2, so their agreement shows little. RPBE has no dispersion, so it binds large fragments too weakly, to the slab and to each other. A star marks what is adsorbed. Energies are electronic, with no zero-point energy unless they say so. PET-MAD ran with D3 dispersion. The slab is Mo99, with its lowest 45 atoms held, in a cell of 1.67 nm² by 25 Å, with a dipole correction. Its k-mesh is 2×2 shifted for structures and 2×2 shifted for energies, which are extrapolated from a Gaussian smearing of 0.2 eV. Each energy had a search for lower electronic states. rev-vdW-DF2's also tested for a magnet, and the other methods have spin only where it found one. In a bond or a structure the slab's atoms are marked (s) and the layer's (l), and z is from the slab's highest atom under the layer alone. Atoms count as bonded within 1.22 times the sum of their covalent radii plus 0.1 Å, and hollows of different stacking aren't told apart. Wavenumbers are with the slab held still, so by the reduced mass the stretch of a bond to one of its atoms is too low, by up to about half where that atom is much the lighter. The layer is held still too, so the stretch of a heavy atom's bond to one of its light atoms can be several times too low. The layer's copies are spectators, and whatever the equation names is added to them. Every structure has that same count, which stay whole on the slab but are arranged anew, and its energy is taken against the layer alone, as its own search arranged it, which needn't be the lowest way. What is added can squeeze the spectators into the rest of a small cell, which can cost more than on a wide face at this coverage. Only a metal atom that is added, bare or in a complex, may bond to spectators, and not if one of its ligands is their like. Any other bond to one counts as another species, and so as another step. Whether such a layer would form, or last at a process's temperature, isn't tested here.", "the_layer_alone_in_rev-vdW-DF2": {"copies_by_their_bonds": {"C to 1 Mo; C to 2 Mo (×4)": 2, "C to 1 Mo (×4); C to 2 Mo": 2}}, "known_errors": ["Against 9 binding energies of H, O and small molecules on Ru, Rh and Ir, derived from measurements, the mean absolute error was 0.33 eV (29% of the mean size) in rev-vdW-DF2, 0.49 (43%) in r²SCAN+rVV10, 0.33 (29%) in optB88-vdW and 0.29 (25%) in RPBE. In rev-vdW-DF2, all of them were too strong. RPBE's error is mostly that of NH₃ and two alkanes, which it binds too weakly or not at all. In rev-vdW-DF2, 7 differences between them of over 0.2 eV (0.61 on average) were 25% off, and 100% had the right sign. So rev-vdW-DF2 missed our pass mark (0.2 eV and 25%, with differences under 50% off and 85% right in sign). Trends between faces are barely tested. No measured case had a halogen, a precursor or a large ligand, or was on Mo or a compound.", "That check is of clean faces. Among spectators only two values were checked, water's binding among O on Ru and CO's barrier to burning among O on Rh (with 0.44 of a layer, against the measured 0.5), and the mean absolute error was 0.18 eV (20% of the mean size) in rev-vdW-DF2, 0.33 (37%) in r²SCAN+rVV10, 0.18 (21%) in optB88-vdW and 0.27 (30%) in RPBE. These are too few for a pass.", "A lower arrangement may exist. A fragment that is no step's reactant has seldom had such a start.", "Of 161 random states and tops on covered faces, a search twice as long from another seed found one lower by over 0.1 eV for 29 (18%), by 1.12 eV at most, and only a higher one for 25. It found one for 1 of the 2 that had none.", "In 14 random cases with no spin in the narrower cells, VASP's r²SCAN+rVV10 gave the saddles' heights over their two ends within 0.008 eV of this program's on average (1.0% of their mean size), and 0.04 eV at worst."], "search": "The learned potential PET-MAD relaxed 65 starts, and then 32 changes to the lowest. Some were set aside, as it broke up (2 starts). Another learned potential relaxed the lowest again. DFT relaxed 5 of the proposed structures. The given state is from one that was taken from the path of a step.", "reaction": "HCOOH(g) → HCOOH*", "its_energy_eV": {"covered": {"rev-vdW-DF2": -1.63, "r²SCAN+rVV10": -1.95, "optB88-vdW": -1.73, "signs": "agree"}, "clean": {"rev-vdW-DF2": -1.76, "r²SCAN+rVV10": -2.05, "optB88-vdW": -1.76, "RPBE": -1.07}}, "rise_from_the_clean_face_eV": {"rev-vdW-DF2": 0.13, "r²SCAN+rVV10": 0.1, "optB88-vdW": 0.03, "signs": "too near zero to tell"}, "in_rev-vdW-DF2": {"bonded": "O to 2 Mo; C to 2 Mo; O to 1 Mo", "bonded_on_the_clean_face": "O to 1 Mo (×2); C to 2 Mo", "bonds_to_the_slab_Å": {"O1–Mo(s)": [2.19, 2.2], "C2–Mo(s)": [2.35, 2.65], "O4–Mo(s)": [2.3]}, "own_bonds_Å": {"O1–C2": 1.4, "C2–H3": 1.12, "C2–O4": 1.49, "O4–H5": 1.0}, "bader_charge_e": -1.09, "bader_charges_e": {"O1": -1.09, "C2": 0.54, "H3": -0.0, "O4": -1.06, "H5": 0.52}, "work_function_eV": {"the_layer_alone": 3.46, "with_it": 3.53}, "wavenumbers_cm-1": "154 192 228 273 336 366 536 567 739 915 1080 1201 1267 2765 3201", "to_the_nearest_spectators_Å": ["O4–H(l) 2.37", "O1–H(l) 2.49", "O1–C(l) 2.72"], "structure_Å": "O1 0.00 0.00 1.01; C2 -0.80 1.05 0.52; H3 -1.75 1.05 1.10; O4 -0.16 2.32 0.98; H5 0.81 2.19 0.79; Mo(s) -0.56 -1.80 -0.12; Mo(s) 1.76 -0.32 -0.25; Mo(s) -0.71 0.42 -1.74; Mo(s) -2.74 1.95 -1.03; Mo(s) -0.33 3.43 -1.02; H(l) -2.09 3.35 1.91; H(l) 2.08 0.41 2.31; C(l) -0.33 -2.51 2.01"}, "notes": ["Some of the clean face's values are from a cell of another width."], "run_times": ["a search for a fragment's layers with the learned potential PET-MAD (189 atoms): 6,942 s on 16 vCPUs (AMD EPYC).", "anneals by molecular dynamics, and relaxations with a learned potential, and not DFT (139 atoms): 116 s on one shared H100.", "relaxations with a learned potential, and not DFT, 2 runs (139 to 144 atoms): 2 s each on one shared H100.", "rev-vdW-DF2 relaxation of a slab in our DFT code, 9 runs (139 to 144 atoms): 203 to 1,145 s each on 16 vCPUs (AMD EPYC, Intel Xeon).", "rev-vdW-DF2 single point on a slab in our DFT code, with a search for lower electronic states, 4 runs (139 to 144 atoms): 64 to 718 s each on 16 vCPUs (AMD EPYC).", "a search for a fragment's poses with the learned potential PET-MAD (104 atoms): 499 s on 16 vCPUs (Intel Xeon).", "a search for a fragment's poses among spectators with the learned potential PET-MAD (144 atoms): 600 s on 16 vCPUs (Intel Xeon).", "r²SCAN+rVV10 single point on a slab in our DFT code, with a search for lower electronic states, 2 runs (139 to 144 atoms): 346 to 879 s each on 16 vCPUs (AMD EPYC, Intel Xeon).", "optB88-vdW single point on a slab in our DFT code, with a search for lower electronic states, 2 runs (139 to 144 atoms): 95 to 127 s each on 16 vCPUs (Intel Xeon).", "RPBE single point on a slab in our DFT code, with a search for lower electronic states, 2 runs (139 to 144 atoms): 71 to 80 s each on 16 vCPUs (AMD EPYC, Intel Xeon).", "rev-vdW-DF2 force constants of an adsorbate by finite differences in our DFT code (144 atoms): 1,111 s on 16 vCPUs (AMD EPYC)."]}